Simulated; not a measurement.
{"formula": "La2Ni3RuSb4", "space_group": "P-4m2", "property": "magnetic moments under pressure", "method": {"name": "r²SCAN, from cells of slightly less and more volume with the shape and atoms relaxed, at 0 K", "program": "dft", "known_error": "In our tests of r²SCAN on three strongly magnetic metals, the net moment's fall with pressure was within 12% of the measured one in two of them, but three times too small in YFe₂, and in 29 crystals whose d ln m/d ln V was 1 or more, another meta-GGA found no magnetic order in half, and typically differed by a factor of two in the rest."}, "notes": ["The values leave out spin–orbit coupling.", "The remaining notes are on the crystal's structure and ground state.", "The magnetic orders were compared without spin–orbit coupling, which is strong on Ru, and can change which is lowest.", "r²SCAN can give a metal moments that are too large, or that the real one lacks, and can choose the wrong order."], "caution": "The crystal's structure or ground state is in some doubt; see the notes after the results.", "structure": {"cell": {"a": 4.503, "c": 10.184}, "sites": [["La", "2g", 0, 0.5, 0.2443], ["Ni", "1a", 0, 0, 0], ["Ni", "2g", 0, 0.5, 0.6181], ["Ru", "1b", 0.5, 0.5, 0], ["Sb", "1c", 0.5, 0.5, 0.5], ["Sb", "1d", 0, 0, 0.5], ["Sb", "2g", 0, 0.5, 0.8666]], "relaxed_in": "r²SCAN", "starting_structure": "a calculated one from the Alexandria database"}, "values": {"log_moment_slope_with_log_volume": 1.85, "hydrostatic_bulk_modulus_GPa": 108}, "ground_state": {"method": "r²SCAN", "program": "dft", "energy_above_hull_meV_per_atom": 46, "magnetic_order": "ferromagnetic", "kind_of_order_is_decided_in_this_method": false}, "notes_on_the_results": {"notes": ["With 2% less and more volume (steps of 0.02 in ln V), and the shape and atoms relaxed, in the same magnetic order, the pressure changes by +2.26 and −2.05 GPa, which is a bulk modulus of 108 GPa. Each 1% of volume changes a by 0.35% and c by 0.30%.", "The integral of the spin density's size, which is 0.14 μB per atom, changes by −3.63% when squeezed and by +3.77% when stretched, so d ln m/d ln V is 1.85. The net moment changes by −0.030 and +0.032 μB per formula unit.", "The remaining notes are on the crystal's structure and ground state.", "The magnetic order is undecided, since the lowest states are too close to rank with confidence."]}, "run_times": {"this_property": ["r²SCAN relaxation in a fixed cell, 5 runs (10 atoms, 432 k-points, spin-polarised): from 62 s (1 step) to 1.8 min (4 steps) on 16 vCPUs (Intel Xeon), summing to 7.2 min."]}}